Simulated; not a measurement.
{"formula": "TmAu2", "space_group": "I4/mmm", "property": "relaxed structure and ground state", "method": {"name": "r²SCAN+D3", "program": "our DFT code", "in_general": "The crystal is relaxed with density functional theory in our DFT code, a plane-wave PAW code, using r²SCAN+D3, with spin. That is r²SCAN, a meta-GGA functional, with the D3(BJ) correction for dispersion forces. DFT starts from a learned potential's guess (PET-MAD or PET-OMat) where that lies near the starting structure, and from the starting structure too where the guess goes far. A few collinear magnetic orders are tried wherever a moment survives, and the relaxation keeps the starting symmetry unless such an order lowers it. All this is at 0 K, for perfectly ordered crystals, without zero-point energy, spin–orbit coupling or a Hubbard U. D3 adds an attraction between pairs of atoms, whose strength goes by their elements and their numbers of neighbours. It is used with Becke–Johnson damping and without its three-body term. D4 has one, but its pair terms differ too, since they depend on charges and have other fitted numbers. In the binding between layers, chains or molecules, that difference outweighed the triples in about half of 38 crystals that we compared. For some elements the pairs' strength can change abruptly with the number of neighbours, which put steps of up to 75 meV per atom in the energies of their measured crystals as we scaled the cells. Such steps turned up with Cr, Mn, Fe, Co, Ni, Ge, Mo, Tc, Ru, Pd, In, Sn, W, Re, Tl and Pb, though seldom with some of them.", "caveats": ["Holding 4f in the core leaves false steps in formation energy. Beyond La's own error against measurement, our sesquioxides in plain r²SCAN are bound too weakly by 0.4 eV for each Pr, 0.25 for Nd and 0.1 for Sm, and too strongly by up to 0.1 for Tb to Er and 0.2 for Tm.", "The steps are smaller in alloys. The energy above competing phases mostly cancels these steps. A frozen 4f shell overstates the lanthanides' contraction. In our r²SCAN tests against measured cells, insulators' volumes were typically 2% too large with Pr or Nd and 1 to 2% too small with Dy to Tm, against 0.5% too large with Y, La or Lu.", "Our PAW files hold the 4f electrons of Tm in the core, as those of a trivalent ion, so its 4f moments and levels are left out unless a method treats that shell by name."]}, "notes": ["Tm is calculated as trivalent, with its 4f electrons held in the core, so their moment and levels are left out. Its PAW file is pslibrary's, regenerated by Quantum ESPRESSO 7.5's atomic code with an added f projector that was set by agreement with VASP.", "Holding 4f in the core leaves false steps in formation energy. Beyond La's own error against measurement, our sesquioxides in plain r²SCAN are bound too weakly by 0.4 eV for each Pr, 0.25 for Nd and 0.1 for Sm, and too strongly by up to 0.1 for Tb to Er and 0.2 for Tm. Gd's and Lu's, with 4f in the valence, are 0.15 and 0.2 too weak on that scale. The steps are smaller in alloys. The energy above competing phases mostly cancels these steps. A frozen 4f shell overstates the lanthanides' contraction. In our r²SCAN tests against measured cells, insulators' volumes were typically 2% too large with Pr or Nd and 1 to 2% too small with Dy to Tm, against 0.5% too large with Y, La or Lu."], "values": {"volume_Å3_per_atom": 19.64, "density_g_per_cm3": 15.86, "formation_energy_eV_per_atom": -0.971, "band_gap_eV": 0.0, "magnetic_order_without_4f_moments": "none"}, "structure": {"cell": {"a": 3.644, "c": 8.875}, "sites": [["Tm", "2a", 0, 0, 0], ["Au", "4e", 0, 0, 0.3353]], "relaxed_in": "r²SCAN+D3", "starting_structure": "a measured one from the Crystallography Open Database", "before_relaxation": {"space_group": "I4/mmm", "cell": {"a": 3.644, "c": 8.896}, "sites": [["Tm", "2a", 0, 0, 0], ["Au", "4e", 0, 0, 0.333]]}}, "measured": ["Measured at an unlisted temperature: a = 3.644 Å and c = 8.896 Å (Atoji, The Journal of Chemical Physics, 1970; COD 1510472). The relaxed volume is 0.2% smaller. In the measured cell, the relaxed fractional coordinates put every atom within 0.02 Å of its measured place."], "notes_on_the_results": {"notes": ["Relaxed TmAu₂: space group I4/mmm, 3 atoms in the primitive cell, 19.64 Å³ per atom, 15.86 g/cm³", "Neighbours: Tm has 10 Au (8 at 2.96 and 2 at 2.98 Å) and 4 Tm at 3.64 Å. Au has 5 Au (1 at 2.92 and 4 at 2.99 Å) and 5 Tm (4 at 2.96 and 1 at 2.98 Å).", "Formation energy: −0.971 eV per atom, from hcp Tm (space group P6_3/mmc, with weak ferromagnetic 5d moments in r²SCAN+D3) and fcc Au (space group Fm-3m).", "Magnetism: no moments. No lower state came from starting with parallel spins. Tm's 4f moment is left out, since its 4f electrons are held in the core.", "Band gap (r²SCAN+D3): none, so it is a metal. The density of states at the Fermi level, averaged over about 0.1 eV, is 0.31 per eV per atom."]}, "run_times": {"this_calculation": ["Our DFT code, r²SCAN+D3 single point, 4 runs (3 atoms): from 4 s (147 k-points, spin-polarised) to 9 s (512 k-points, light settings) on 4 vCPUs, summing to 22 s.", "Our DFT code, r²SCAN+D3 relaxation (3 atoms, 600 k-points, 5 steps): 8 s on 4 vCPUs (AMD EPYC).", "Our DFT code, r²SCAN+D3 relaxation (3 atoms, 3,888 k-points, 7 steps): 9 s on 16 vCPUs (AMD EPYC).", "Our DFT code, r²SCAN+D3 single point with band energies (3 atoms, 864 k-points, bands at 336 k-points): 9 s on 4 vCPUs (AMD EPYC).", "s-dftd3, D3 dispersion energies at several volumes (3 atoms): 1 s on 4 vCPUs (AMD EPYC).", "Together these used 5.1 vCPU-minutes."]}}